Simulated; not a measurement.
{"formula": "Mg3Ag4Ga2", "space_group": "C2/m", "property": "orbital make-up of the electronic states", "method": {"name": "r²SCAN, with Löwdin's projections of the states", "program": "our DFT code", "known_error": "In our tests on 61 crystals, our DFT code and VASP agreed within 0.05 eV on a centre and 1 point on a share nine times in ten, but another choice of orbitals often changes a share by 10 to 60% of itself, and typically moves a centre by 0.1 eV, or by 0.3 for an early metal's d and 0.7 for a metal's p."}, "notes": ["Our DFT code projects the states on free atoms' orbitals, made orthogonal by Löwdin's method, and our own script averages over energy, so counts and shares are approximate.", "A shell's centre is the mean energy of the middle 80% of its filled states, over all its element's atoms, and its marks are the means around their 10% and 90% points. Its count includes its share of the bonds, so a formally empty shell has one too.", "Energies are from the Fermi level, and states are counted down to −12 eV, or −17 for Ga 4s and Ga 4p. A shell may have gaps between its marks, so its centre is a mean and needn't be a level. Weight in a distant band can pull a mark far out, and the centre too.", "Densities of states are of both spins, and are converged to about 5%, except beside narrow peaks and in dips. Those at the Fermi level are averaged over about 0.1 eV, so beside a steep edge they take in its tail."], "caution": "Some of these results are doubtful; see the notes after them.", "values": {"filled_shells": {"Ag 4d": {"electrons_per_atom": 9.8, "centre_eV": -5.4, "lower_mark_eV": -6.2, "upper_mark_eV": -4.3}, "Ga 4s": {"electrons_per_atom": 1.6, "centre_eV": -6.46, "lower_mark_eV": -8.8, "upper_mark_eV": -1.7}, "Ga 4p": {"electrons_per_atom": 3.1, "centre_eV": -3.04, "lower_mark_eV": -6.3, "upper_mark_eV": -0.6}}, "states_at_the_fermi_level_per_eV_per_atom": 0.27, "mean_states_per_eV_per_atom_in_ranges_from_the_fermi_level": {"−1.5 to 0 eV": 0.29, "−0.3 to 0 eV": 0.27, "0 to 0.3 eV": 0.26, "0 to 1.5 eV": 0.28}, "shares_at_the_fermi_level_percent": {"Ga 4p": 42, "Ag 4d": 7, "Ga 4s": 7, "the rest": 44}, "states_at_the_fermi_level_per_eV_per_atom_of_its_element": {"Ag 4d": 0.044, "Ga 4s": 0.084, "Ga 4p": 0.51}}, "structure": {"cell": {"a": 9.954, "b": 4.543, "c": 8.521, "beta": 122.63}, "sites": [["Mg", "2a", 0, 0, 0], ["Mg", "4i", 0.3359, 0, 0.3298], ["Ag", "4i", 0.0588, 0, 0.3862], ["Ag", "4i", 0.2828, 0, 0.9376], ["Ga", "4i", 0.3876, 0, 0.7183]], "relaxed_in": "r²SCAN", "starting_structure": "a calculated one from the Alexandria database"}, "ground_state": {"method": "r²SCAN", "program": "our DFT code", "energy_above_hull_meV_per_atom": 30, "magnetic_order": "none"}, "notes_on_the_results": {"notes": ["Within 1.5 eV of the Fermi level the density of states, per eV and atom and averaged over about 0.1 eV, is highest (0.34) at the lower end of that range. Within 1.5 eV of the Fermi level it is lowest (0.23) at +0.40 eV.", "The rest of the states lies in shells that aren't named, such as most elements' outer s, or in no orbital, as between the atoms. At the Fermi level it is so large that the named shells are a poor description. Most metals' empty p shells aren't projected on, so their neighbours' counts and shares take in part of that weight."]}, "run_times": {"this_property": ["Our DFT code, r²SCAN single point with density of states (9 atoms, 9×9×9 k-mesh, 17×17×17 k-mesh for the density of states): 2.4 min on 16 vCPUs (Intel Xeon)."]}}